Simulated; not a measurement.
{"formula": "YInO3", "space_group": "P6_3cm", "property": "point defect", "of": {"defect": "Zr on Y's site", "site": ["Y", "2a", 0, 0, 0]}, "method": {"name": "HSE06 supercell at one k-point, with the atoms relaxed from where r²SCAN left them after a search in PBEsol, and corrected for its size, with r²SCAN's changes of energy in a larger supercell of 210 atoms", "program": "VASP 6.6.1, with our DFT code for the band gap and the permittivities, and pydefect 0.10.1 for the correction", "known_error": "Twenty donors' levels were 0.13 eV from measured ones on average, but the eight deeper than 0.1 eV were 0.3 off and the worst 1.2; those tests had no larger supercell and no relaxation in the hybrid."}, "notes": ["Only the nearest neighbours are listed, so longer bonds may be left out. An element's sites are numbered in the order in which the structure lists them.", "The remaining notes are on the crystal's structure and ground state.", "The gap in r²SCAN is typically 20 to 30% too narrow, by our tests."], "caution": "Some of these results are doubtful; see the notes after them.", "values": {"host_band_gap_eV": 3.59, "stable_charges": [1, 0], "transition_levels": [{"charges": "+1/0", "above_valence_band_eV": 3.56, "below_conduction_band_eV": 0.03, "kind": "shallow donor"}]}, "structure": {"cell": {"a": 6.288, "c": 12.27}, "sites": [["Y", "2a", 0, 0, 0], ["Y", "4b", "1/3", "2/3", 0.0356], ["In", "6c", 0.3334, 0, 0.2702], ["O", "2a", 0, 0, 0.3022], ["O", "4b", "1/3", "2/3", 0.2422], ["O", "6c", 0.3059, 0, 0.0991], ["O", "6c", 0.3622, 0, 0.4397]], "relaxed_in": "r²SCAN", "starting_structure": "a measured one from the Crystallography Open Database"}, "ground_state": {"method": "r²SCAN", "program": "our DFT code", "energy_above_hull_meV_per_atom": 4, "magnetic_order": "none"}, "notes_on_the_results": {"notes": ["Charges from +1 to −1 were calculated, in a supercell of 90 atoms whose images lie 10.9 Å apart. There, at one mean-value k-point, away from Γ, VASP relaxed 24 defect structures with PBEsol, and then, with r²SCAN, the best at each charge that the defect held. A relaxation stops, often at its first step in the second functional, once it is predicted to gain under 4 meV more in the first or 8 meV in the second, and that gain is counted. One that runs out of steps may have up to 50 meV left. The size correction (after Kumagai and Oba) uses a static permittivity of 12.5 to 12.7 by axis. Each of two sites of Y had its own search through the charges. The numbers here are for the site Y1, on which the defect costs least in r²SCAN, to within 0.05 eV, at a charge of +1.", "VASP then relaxed the perfect cell and two of the defect's structures in HSE06, on the same lattice. The perfect cell's atoms moved by up to 0.01 Å, which gained 0.01 eV, and the defect's structures were given the same moves beforehand. The valence-band top is the perfect cell's highest level, moved by r²SCAN's step from its k-point to the true top. The gap of 3.59 eV is HSE06's by our DFT code on r²SCAN's structure, plus the 0.02 eV by which relaxing widened it at the cell's k-point.", "With r²SCAN, VASP also relaxed the states that are stable or nearly so in a larger supercell, of 210 atoms whose images lie 13.8 Å apart, and corrected them likewise. That changed their energies by −0.02 eV at +1. HSE06 wasn't run in that cell, and its energies at those charges are given the same changes.", "As the Fermi level rises through the gap, the defect's charge goes from +1 to 0. (+1/0) is shallow: no deeper state of its electron was found, and a hydrogen-like model with a calculated band mass of 0.4 free-electron masses binds it by roughly 0.034 eV. No negative state was found to be stable in the gap.", "Counting from the valence-band top, the study from r²SCAN's energies, in HSE06's gap of 3.57 eV on r²SCAN's structure, has (+1/0) shallow, about 0.034 eV from the conduction-band bottom by a hydrogen-like model.", "At a charge of +1, it has 7 O at 2.13 to 2.33 Å, where Y had 7 O at 2.28 to 2.44 Å.", "In HSE06 some of the charge is in a band at a charge of 0, so that state is left out.", "The defect's own relaxation in HSE06 gained 0.01 eV at +1.", "Where Zr has a partly filled d or f shell, its levels are less sure, since its starting structures and spins come from semilocal functionals, and a hybrid too can misplace such a shell. At a charge of −1 the extra electrons spread widely from each of the search's usual starting structures that settled in PBEsol, whose conduction band lies too low. So four distorted starting structures were relaxed again at a k-point where that band lies 0.72 eV higher. None gave a settled structure with those electrons localised in the gap. A DX centre isn't ruled out.", "The levels on the other site are only for information, and are from r²SCAN's energies in the first supercell, counted from HSE06's valence-band top. On Y2 it costs 0.06 eV more in mid-gap, and has (+1/0) shallow, about 0.034 eV from the conduction-band bottom by a hydrogen-like model.", "These further numbers aren't settled. A state at a charge of 0 isn't counted, since some of the charge is in a band. If it is counted, then by HSE06's own states, at +1 and 0, (+1/0) lies 0.18 eV inside the conduction band. The energy of so spread an electron depends on the cell. At its one k-point, the perfect crystal's lowest empty level lies 0.45 eV above the conduction-band bottom, and the electron gains up to 0.10 eV by exchange with itself.", "A shallow level's depth isn't the hybrid's own, since the model takes its mass and permittivity from the study in r²SCAN. HSE06 often makes so wide a gap too narrow, by a few tenths of an eV or, in the widest, by over 2 eV, so levels may lie further from one edge or both than is given, and one just inside the true gap may be missed.", "The remaining notes are on the crystal's structure and ground state.", "Learned potentials relaxed some other structures of this formula and put them higher, and DFT didn't calculate them, so one may still be lower."]}, "run_times": {"this_property": ["Our DFT code, r²SCAN single point (30 atoms, 32 k-points): 22 s on 4 vCPUs (Intel Xeon 6975P-C).", "Our DFT code, HSE06 single point with band energies (30 atoms, 32 k-points, bands at 3 k-points): 97 s on 16 vCPUs (AMD EPYC).", "Our DFT code, r²SCAN single point with band energies (30 atoms, 75 k-points, bands at 4 k-points): 42 s on 4 vCPUs (Intel Xeon Platinum 8488C).", "Our DFT code, r²SCAN DFPT Γ-point phonons, permittivity and Born charges with their ground state (30 atoms, 75 k-points, further k-points of its own for the field's response): 14 min on 4 vCPUs (Intel Xeon Platinum 8375C).", "pydefect, finite-size charge corrections, 28 runs: 2 to 4 s each on 4 vCPUs, summing to 71 s.", "Its runs, timed or not, include those on the perfect crystal, and the semilocal search for the defect's structures."]}}